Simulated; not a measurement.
{"series": "The ions of Zr(NMe2)X, in the gas", "what_changes": "the ligand X", "about": "These values are gathered from the members' own records, and the series may have further members that aren't given here. A pair of members is compared in the methods that have both. The methods disagree on it if two put it in opposite orders, each by more than any stated margin, and it's otherwise too close to tell if one is within that margin. Signs are counted likewise. A percentage is null where the mean size is within the margin. Agreement between methods doesn't show that they're right.", "quantities": [{"quantity": "the vertical ionisation energy, in eV", "methods_and_checks": ["Single points in PySCF, in a triple-zeta basis with diffuse functions (quadruple zeta for CCSD(T)), on ωB97X-D3(BJ) structures, with a shared spin–orbit shift and, unless the value is vertical, zero-point energy. A member may never have been made. The check that follows covers only the members that are marked as within it. On 24 measured vertical ionisation energies of transition metals' compounds (d⁰ and d¹⁰ halides and oxides, metallocenes and two carbonyls), ωB97M-V is off by a mean of 0.22 eV (2.3%), which passes the limit of 5% that was set beforehand, as do its trends."], "members": [{"member": "ZrCp(NMe2) (X = Cp)", "ωB97M-V": 5.41, "PBE0-D3(BJ)": 5.53, "r²SCAN-D4": 5.63, "B2GP-PLYP-D3(BJ)": 5.49, "CCSD(T)": 5.58}, {"member": "ZrF(NMe2) (X = F)", "note": "The methods disagree on the spin of ZrF(NMe2): the singlet is lower in ωB97M-V, by up to 0.04 eV. The relaxed ZrF(NMe2) is taken as the triplet in every method.", "ωB97M-V": 6.21, "PBE0-D3(BJ)": 6.35, "r²SCAN-D4": 6.36, "B2GP-PLYP-D3(BJ)": 6.29, "CCSD(T)": 6.36}, {"member": "ZrCl(NMe2) (X = Cl)", "note": "The methods disagree on the spin of ZrCl(NMe2): the singlet is lower in ωB97M-V, by up to 0.02 eV. The relaxed ZrCl(NMe2) is taken as the triplet in every method.", "ωB97M-V": 6.33, "PBE0-D3(BJ)": 6.44, "r²SCAN-D4": 6.46, "B2GP-PLYP-D3(BJ)": 6.39, "CCSD(T)": 6.46}, {"member": "Zr(NH2)(NMe2) (X = NH2, amido)", "note": "The methods disagree on the spin of Zr(NH2)(NMe2): the triplet is lower in PBE0-D3(BJ) and r²SCAN-D4, by up to 0.04 eV. The relaxed Zr(NH2)(NMe2) is taken as the singlet in every method. The lowest state of Zr(NH2)(NMe2)⁺ at the neutral's structure differs from the neutral's by more than one electron's orbital, so a spectrum's first strong band may be another's. Its own record has more doubts.", "ωB97M-V": 5.83, "PBE0-D3(BJ)": 5.83, "r²SCAN-D4": 5.8, "B2GP-PLYP-D3(BJ)": 5.83, "CCSD(T)": 6.01}, {"member": "Zr(NMe2)2 (X = NMe2, dimethylamido)", "note": "The methods disagree on the spin of Zr(NMe2)2: the triplet is lower in r²SCAN-D4, by up to 0.03 eV. The relaxed Zr(NMe2)2 is taken as the singlet in every method. In ωB97M-V, Zr(NMe2)2 is a mixture of spins (⟨S²⟩ is 0.52, against 0.00 for a pure singlet), and no energy is corrected for that.", "ωB97M-V": 5.64, "PBE0-D3(BJ)": 5.56, "r²SCAN-D4": 5.54, "B2GP-PLYP-D3(BJ)": 5.6, "CCSD(T)": 5.65}, {"member": "Zr(NMe2)(OH) (X = OH, hydroxo)", "note": "The methods disagree on the spin of Zr(NMe2)(OH): the triplet is lower in PBE0-D3(BJ) and r²SCAN-D4, by up to 0.05 eV. The relaxed Zr(NMe2)(OH) is taken as the singlet in every method. In ωB97M-V, Zr(NMe2)(OH) is a mixture of spins (⟨S²⟩ is 0.56, against 0.00 for a pure singlet), and no energy is corrected for that.", "ωB97M-V": 5.91, "PBE0-D3(BJ)": 5.86, "r²SCAN-D4": 5.83, "B2GP-PLYP-D3(BJ)": 5.88, "CCSD(T)": 6.02}], "agreement": {"margin": 0.05, "all methods": {"on_each_member's_sign": {"agree": 6, "disagree": 0}, "on_each_pair's_order": {"agree": 13, "disagree": 1, "too_close_to_tell": 1}}, "PBE0-D3(BJ) against ωB97M-V": {"on_each_member's_sign": {"agree": 6, "disagree": 0}, "on_each_pair's_order": {"agree": 13, "disagree": 0, "too_close_to_tell": 2}, "mean_difference": 0.04, "mean_absolute_difference_as_percent_of_the_mean_size": 1.4, "mean_absolute_difference_in_changes_between_members_as_percent_of_their_mean_size": 26.9}, "r²SCAN-D4 against ωB97M-V": {"on_each_member's_sign": {"agree": 6, "disagree": 0}, "on_each_pair's_order": {"agree": 13, "disagree": 1, "too_close_to_tell": 1}, "mean_difference": 0.0483, "mean_absolute_difference_as_percent_of_the_mean_size": 2.0, "mean_absolute_difference_in_changes_between_members_as_percent_of_their_mean_size": 38.3}, "B2GP-PLYP-D3(BJ) against ωB97M-V": {"on_each_member's_sign": {"agree": 6, "disagree": 0}, "on_each_pair's_order": {"agree": 14, "disagree": 0, "too_close_to_tell": 1}, "mean_difference": 0.025, "mean_absolute_difference_as_percent_of_the_mean_size": 0.8, "mean_absolute_difference_in_changes_between_members_as_percent_of_their_mean_size": 15.5}, "CCSD(T) against ωB97M-V": {"on_each_member's_sign": {"agree": 6, "disagree": 0}, "on_each_pair's_order": {"agree": 14, "disagree": 0, "too_close_to_tell": 1}, "mean_difference": 0.125, "mean_absolute_difference_as_percent_of_the_mean_size": 2.1, "mean_absolute_difference_in_changes_between_members_as_percent_of_their_mean_size": 16.4}}}, {"quantity": "the adiabatic ionisation energy, in eV", "methods_and_checks": ["Single points in PySCF, in a triple-zeta basis with diffuse functions (quadruple zeta for CCSD(T)), on ωB97X-D3(BJ) structures, with a shared spin–orbit shift and, unless the value is vertical, zero-point energy. A member may never have been made. Each ion has the lowest form that any start reached. Other isomers weren't searched for, and may lie lower. The check that follows covers only the members that are marked as within it. On 23 measured adiabatic ionisation energies of transition metals' compounds (small oxides, carbonyls, Cp compounds and three monofluorides), ωB97M-V is off by a mean of 0.22 eV (2.9%), which passes the limit of 5% that was set beforehand, as do its trends."], "members": [{"member": "ZrCp(NMe2) (X = Cp)", "ωB97M-V": 5.17, "PBE0-D3(BJ)": 5.19, "r²SCAN-D4": 5.22, "B2GP-PLYP-D3(BJ)": 5.16, "CCSD(T)": 5.21}, {"member": "ZrF(NMe2) (X = F)", "note": "The methods disagree on the spin of ZrF(NMe2): the singlet is lower in ωB97M-V, by up to 0.04 eV. The relaxed ZrF(NMe2) is taken as the triplet in every method.", "ωB97M-V": 6.0, "PBE0-D3(BJ)": 6.08, "r²SCAN-D4": 6.05, "B2GP-PLYP-D3(BJ)": 6.01, "CCSD(T)": 6.04}, {"member": "ZrCl(NMe2) (X = Cl)", "note": "The methods disagree on the spin of ZrCl(NMe2): the singlet is lower in ωB97M-V, by up to 0.02 eV. The relaxed ZrCl(NMe2) is taken as the triplet in every method.", "ωB97M-V": 6.13, "PBE0-D3(BJ)": 6.18, "r²SCAN-D4": 6.16, "B2GP-PLYP-D3(BJ)": 6.12, "CCSD(T)": 6.15}, {"member": "Zr(NH2)(NMe2) (X = NH2, amido)", "note": "The methods disagree on the spin of Zr(NH2)(NMe2): the triplet is lower in PBE0-D3(BJ) and r²SCAN-D4, by up to 0.04 eV. The relaxed Zr(NH2)(NMe2) is taken as the singlet in every method. In ωB97M-V, Zr(NH2)(NMe2) is a mixture of spins (⟨S²⟩ is 0.56, against 0.00 for a pure singlet), and no energy is corrected for that.", "ωB97M-V": 5.67, "PBE0-D3(BJ)": 5.6, "r²SCAN-D4": 5.6, "B2GP-PLYP-D3(BJ)": 5.56, "CCSD(T)": 5.7}, {"member": "Zr(NMe2)2 (X = NMe2, dimethylamido)", "note": "The methods disagree on the spin of Zr(NMe2)2: the triplet is lower in r²SCAN-D4, by up to 0.03 eV. The relaxed Zr(NMe2)2 is taken as the singlet in every method. In ωB97M-V, Zr(NMe2)2 is a mixture of spins (⟨S²⟩ is 0.52, against 0.00 for a pure singlet), and no energy is corrected for that.", "ωB97M-V": 5.49, "PBE0-D3(BJ)": 5.41, "r²SCAN-D4": 5.42, "B2GP-PLYP-D3(BJ)": 5.33, "CCSD(T)": 5.48}, {"member": "Zr(NMe2)(OH) (X = OH, hydroxo)", "note": "The methods disagree on the spin of Zr(NMe2)(OH): the triplet is lower in PBE0-D3(BJ) and r²SCAN-D4, by up to 0.05 eV. The relaxed Zr(NMe2)(OH) is taken as the singlet in every method. In ωB97M-V, Zr(NMe2)(OH) is a mixture of spins (⟨S²⟩ is 0.56, against 0.00 for a pure singlet), and no energy is corrected for that.", "ωB97M-V": 5.66, "PBE0-D3(BJ)": 5.58, "r²SCAN-D4": 5.55, "B2GP-PLYP-D3(BJ)": 5.56, "CCSD(T)": 5.69}], "agreement": {"margin": 0.05, "all methods": {"on_each_member's_sign": {"agree": 6, "disagree": 0}, "on_each_pair's_order": {"agree": 14, "disagree": 0, "too_close_to_tell": 1}}, "PBE0-D3(BJ) against ωB97M-V": {"on_each_member's_sign": {"agree": 6, "disagree": 0}, "on_each_pair's_order": {"agree": 14, "disagree": 0, "too_close_to_tell": 1}, "mean_difference": -0.0133, "mean_absolute_difference_as_percent_of_the_mean_size": 1.1, "mean_absolute_difference_in_changes_between_members_as_percent_of_their_mean_size": 20.2}, "r²SCAN-D4 against ωB97M-V": {"on_each_member's_sign": {"agree": 6, "disagree": 0}, "on_each_pair's_order": {"agree": 14, "disagree": 0, "too_close_to_tell": 1}, "mean_difference": -0.02, "mean_absolute_difference_as_percent_of_the_mean_size": 1.1, "mean_absolute_difference_in_changes_between_members_as_percent_of_their_mean_size": 19.9}, "B2GP-PLYP-D3(BJ) against ωB97M-V": {"on_each_member's_sign": {"agree": 6, "disagree": 0}, "on_each_pair's_order": {"agree": 14, "disagree": 0, "too_close_to_tell": 1}, "mean_difference": -0.0633, "mean_absolute_difference_as_percent_of_the_mean_size": 1.2, "mean_absolute_difference_in_changes_between_members_as_percent_of_their_mean_size": 19.6}, "CCSD(T) against ωB97M-V": {"on_each_member's_sign": {"agree": 6, "disagree": 0}, "on_each_pair's_order": {"agree": 14, "disagree": 0, "too_close_to_tell": 1}, "mean_difference": 0.025, "mean_absolute_difference_as_percent_of_the_mean_size": 0.5, "mean_absolute_difference_in_changes_between_members_as_percent_of_their_mean_size": 4.9}}}, {"quantity": "the adiabatic electron affinity, in eV", "methods_and_checks": ["Single points in PySCF, in a triple-zeta basis with diffuse functions (quadruple zeta for CCSD(T)), on ωB97X-D3(BJ) structures, with a shared spin–orbit shift and, unless the value is vertical, zero-point energy. A member may never have been made. Each ion has the lowest form that any start reached. Other isomers weren't searched for, and may lie lower. The check that follows covers only the members that are marked as within it. On 36 measured adiabatic electron affinities of transition metals' compounds (mostly oxides and carbonyls, with only two halides), ωB97M-V is off by a mean of 0.20 eV (9.8%), which passes the limit of 12% that was set beforehand, as do its trends."], "members": [{"member": "ZrCp(NMe2) (X = Cp)", "note": "The methods disagree on the spin of ZrCp(NMe2)⁻: the doublet is lower in ωB97M-V, by up to 0.14 eV. The relaxed ZrCp(NMe2)⁻ is taken as the quartet in every method.", "ωB97M-V": 0.22, "PBE0-D3(BJ)": 0.36, "r²SCAN-D4": 0.42, "B2GP-PLYP-D3(BJ)": 0.21, "CCSD(T)": 0.33}, {"member": "ZrF(NMe2) (X = F)", "note": "The methods disagree on the spin of ZrF(NMe2): the singlet is lower in ωB97M-V, by up to 0.04 eV. The relaxed ZrF(NMe2) is taken as the triplet in every method.", "ωB97M-V": 0.77, "PBE0-D3(BJ)": 0.58, "r²SCAN-D4": 0.56, "B2GP-PLYP-D3(BJ)": 0.7, "CCSD(T)": 0.86}, {"member": "ZrCl(NMe2) (X = Cl)", "note": "The methods disagree on the spin of ZrCl(NMe2): the singlet is lower in ωB97M-V, by up to 0.02 eV. The relaxed ZrCl(NMe2) is taken as the triplet in every method.", "ωB97M-V": 0.92, "PBE0-D3(BJ)": 0.7, "r²SCAN-D4": 0.7, "B2GP-PLYP-D3(BJ)": 0.84, "CCSD(T)": 1.0}, {"member": "Zr(NH2)(NMe2) (X = NH2, amido)", "note": "The methods disagree on the spin of Zr(NH2)(NMe2): the triplet is lower in PBE0-D3(BJ) and r²SCAN-D4, by up to 0.04 eV. The relaxed Zr(NH2)(NMe2) is taken as the singlet in every method. In ωB97M-V, Zr(NH2)(NMe2) is a mixture of spins (⟨S²⟩ is 0.56, against 0.00 for a pure singlet), and no energy is corrected for that. Its own record has more doubts.", "ωB97M-V": 0.45, "PBE0-D3(BJ)": 0.43, "r²SCAN-D4": 0.38, "B2GP-PLYP-D3(BJ)": 0.44, "CCSD(T)": 0.56}, {"member": "Zr(NMe2)2 (X = NMe2, dimethylamido)", "note": "The methods disagree on the spin of Zr(NMe2)2: the triplet is lower in r²SCAN-D4, by up to 0.03 eV. The relaxed Zr(NMe2)2 is taken as the singlet in every method. In ωB97M-V, Zr(NMe2)2 is a mixture of spins (⟨S²⟩ is 0.52, against 0.00 for a pure singlet), and no energy is corrected for that. Its own record has more doubts.", "ωB97M-V": 0.36, "PBE0-D3(BJ)": 0.32, "r²SCAN-D4": 0.31, "B2GP-PLYP-D3(BJ)": 0.32, "CCSD(T)": 0.45}, {"member": "Zr(NMe2)(OH) (X = OH, hydroxo)", "note": "The methods disagree on the spin of Zr(NMe2)(OH): the triplet is lower in PBE0-D3(BJ) and r²SCAN-D4, by up to 0.05 eV. The relaxed Zr(NMe2)(OH) is taken as the singlet in every method. In ωB97M-V, Zr(NMe2)(OH) is a mixture of spins (⟨S²⟩ is 0.56, against 0.00 for a pure singlet), and no energy is corrected for that. Its own record has more doubts.", "ωB97M-V": 0.47, "PBE0-D3(BJ)": 0.45, "r²SCAN-D4": 0.4, "B2GP-PLYP-D3(BJ)": 0.48, "CCSD(T)": 0.57}], "agreement": {"margin": 0.05, "all methods": {"on_each_member's_sign": {"agree": 6, "disagree": 0}, "on_each_pair's_order": {"agree": 11, "disagree": 1, "too_close_to_tell": 3}}, "PBE0-D3(BJ) against ωB97M-V": {"on_each_member's_sign": {"agree": 6, "disagree": 0}, "on_each_pair's_order": {"agree": 13, "disagree": 0, "too_close_to_tell": 2}, "mean_difference": -0.0583, "mean_absolute_difference_as_percent_of_the_mean_size": 19.7, "mean_absolute_difference_in_changes_between_members_as_percent_of_their_mean_size": 49.1}, "r²SCAN-D4 against ωB97M-V": {"on_each_member's_sign": {"agree": 6, "disagree": 0}, "on_each_pair's_order": {"agree": 11, "disagree": 1, "too_close_to_tell": 3}, "mean_difference": -0.07, "mean_absolute_difference_as_percent_of_the_mean_size": 25.7, "mean_absolute_difference_in_changes_between_members_as_percent_of_their_mean_size": 54.3}, "B2GP-PLYP-D3(BJ) against ωB97M-V": {"on_each_member's_sign": {"agree": 6, "disagree": 0}, "on_each_pair's_order": {"agree": 14, "disagree": 0, "too_close_to_tell": 1}, "mean_difference": -0.0333, "mean_absolute_difference_as_percent_of_the_mean_size": 6.9, "mean_absolute_difference_in_changes_between_members_as_percent_of_their_mean_size": 13.9}, "CCSD(T) against ωB97M-V": {"on_each_member's_sign": {"agree": 6, "disagree": 0}, "on_each_pair's_order": {"agree": 14, "disagree": 0, "too_close_to_tell": 1}, "mean_difference": 0.0967, "mean_absolute_difference_as_percent_of_the_mean_size": 18.2, "mean_absolute_difference_in_changes_between_members_as_percent_of_their_mean_size": 4.6}}}, {"quantity": "the peak of the total cross section for ionisation by electrons, in Å²", "methods_and_checks": ["The binary-encounter-Bethe (BEB) model, on PySCF's Hartree–Fock orbitals with its threshold moved to DFT's ionisation energy, or on G₀W₀'s levels from ωB97X-D3(BJ). Both have core potentials beyond Ne. On 1 measured peak cross section of a transition metal's compound, BEB on Hartree–Fock's levels is off by 0.30 Å² (2.0%), but that is too few to judge."], "members": [{"member": "ZrCp(NMe2) (X = Cp)", "BEB on Hartree–Fock's levels": 24.4, "BEB on G₀W₀'s levels": 28.1}, {"member": "ZrF(NMe2) (X = F)", "note": "The methods disagree on the spin of ZrF(NMe2): the singlet is lower in ωB97M-V, by up to 0.04 eV. The relaxed ZrF(NMe2) is taken as the triplet in every method.", "BEB on Hartree–Fock's levels": 13.4, "BEB on G₀W₀'s levels": 15.5}, {"member": "ZrCl(NMe2) (X = Cl)", "note": "The methods disagree on the spin of ZrCl(NMe2): the singlet is lower in ωB97M-V, by up to 0.02 eV. The relaxed ZrCl(NMe2) is taken as the triplet in every method.", "BEB on Hartree–Fock's levels": 15.9, "BEB on G₀W₀'s levels": 18.2}, {"member": "Zr(NH2)(NMe2) (X = NH2, amido)", "note": "The methods disagree on the spin of Zr(NH2)(NMe2): the triplet is lower in PBE0-D3(BJ) and r²SCAN-D4, by up to 0.04 eV. The relaxed Zr(NH2)(NMe2) is taken as the singlet in every method. In ωB97M-V, Zr(NH2)(NMe2) is a mixture of spins (⟨S²⟩ is 0.56, against 0.00 for a pure singlet), and no energy is corrected for that.", "BEB on Hartree–Fock's levels": 15.9, "BEB on G₀W₀'s levels": 18.5}, {"member": "Zr(NMe2)2 (X = NMe2, dimethylamido)", "note": "The methods disagree on the spin of Zr(NMe2)2: the triplet is lower in r²SCAN-D4, by up to 0.03 eV. The relaxed Zr(NMe2)2 is taken as the singlet in every method. In ωB97M-V, Zr(NMe2)2 is a mixture of spins (⟨S²⟩ is 0.52, against 0.00 for a pure singlet), and no energy is corrected for that.", "BEB on Hartree–Fock's levels": 21.1, "BEB on G₀W₀'s levels": 24.6}, {"member": "Zr(NMe2)(OH) (X = OH, hydroxo)", "note": "The methods disagree on the spin of Zr(NMe2)(OH): the triplet is lower in PBE0-D3(BJ) and r²SCAN-D4, by up to 0.05 eV. The relaxed Zr(NMe2)(OH) is taken as the singlet in every method. In ωB97M-V, Zr(NMe2)(OH) is a mixture of spins (⟨S²⟩ is 0.56, against 0.00 for a pure singlet), and no energy is corrected for that.", "BEB on Hartree–Fock's levels": 14.8, "BEB on G₀W₀'s levels": 17.2}], "agreement": {"BEB on G₀W₀'s levels against BEB on Hartree–Fock's levels": {"on_each_member's_sign": {"agree": 6, "disagree": 0}, "on_each_pair's_order": {"agree": 14, "disagree": 0, "too_close_to_tell": 1}, "mean_difference": 2.77, "mean_absolute_difference_as_percent_of_the_mean_size": 15.7, "mean_absolute_difference_in_changes_between_members_as_percent_of_their_mean_size": 16.0}}}, {"quantity": "the mean static electronic polarisability, in Å³", "methods_and_checks": ["ωB97M-V without its VV10 term, in PySCF, with all electrons in x2c-TZVPPall and diffuse functions. The polarisability is the electronic part alone, from the dipole in small static fields. The check that follows covers only the members that are marked as within it. On 16 measured polarisabilities (of hydrides, halides, three metallocenes and OsO4), ωB97M-V is off by a mean of 0.31 Å³ (3.6%), which passes the limit of 6% that was set beforehand, as do its trends."], "members": [{"member": "ZrCp(NMe2) (X = Cp)", "ωB97M-V": 23.3}, {"member": "ZrF(NMe2) (X = F)", "note": "The methods disagree on the spin of ZrF(NMe2): the singlet is lower in ωB97M-V, by up to 0.04 eV. The relaxed ZrF(NMe2) is taken as the triplet in every method.", "ωB97M-V": 17.1}, {"member": "ZrCl(NMe2) (X = Cl)", "note": "The methods disagree on the spin of ZrCl(NMe2): the singlet is lower in ωB97M-V, by up to 0.02 eV. The relaxed ZrCl(NMe2) is taken as the triplet in every method.", "ωB97M-V": 18.5}, {"member": "Zr(NH2)(NMe2) (X = NH2, amido)", "note": "The methods disagree on the spin of Zr(NH2)(NMe2): the triplet is lower in PBE0-D3(BJ) and r²SCAN-D4, by up to 0.04 eV. The relaxed Zr(NH2)(NMe2) is taken as the singlet in every method. In ωB97M-V, Zr(NH2)(NMe2) is a mixture of spins (⟨S²⟩ is 0.56, against 0.00 for a pure singlet), and no energy is corrected for that.", "ωB97M-V": 19.7}, {"member": "Zr(NMe2)2 (X = NMe2, dimethylamido)", "note": "The methods disagree on the spin of Zr(NMe2)2: the triplet is lower in r²SCAN-D4, by up to 0.03 eV. The relaxed Zr(NMe2)2 is taken as the singlet in every method. In ωB97M-V, Zr(NMe2)2 is a mixture of spins (⟨S²⟩ is 0.52, against 0.00 for a pure singlet), and no energy is corrected for that.", "ωB97M-V": 23.5}, {"member": "Zr(NMe2)(OH) (X = OH, hydroxo)", "note": "The methods disagree on the spin of Zr(NMe2)(OH): the triplet is lower in PBE0-D3(BJ) and r²SCAN-D4, by up to 0.05 eV. The relaxed Zr(NMe2)(OH) is taken as the singlet in every method. In ωB97M-V, Zr(NMe2)(OH) is a mixture of spins (⟨S²⟩ is 0.56, against 0.00 for a pure singlet), and no energy is corrected for that.", "ωB97M-V": 18.0}]}]}